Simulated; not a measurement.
{"formula": "Si", "space_group": "Fd-3m", "property": "refractive index and optical absorption", "method": {"name": "r²SCAN by independent particles, moved to HSE06's gap, without excitons, local fields, phonons or spin–orbit coupling", "program": "dft", "known_error": "In our tests on 54 crystals with direct gaps over 1.2 eV, it missed the refractive index measured below the gap by 3% on average, while Abbe numbers were about a quarter too high, and absorption near the edge was often only half the measured."}, "notes": ["The onsets share the error of HSE06's gap. In our tests on 150 semiconductors to which it gave 1 to 4 eV, HSE06 missed the measured gap by 0.3 eV on average, and was up to about 1 eV too narrow in ionic ones."], "caution": "Some of these results are doubtful; see the notes after them.", "structure": {"origin_choice": 2, "cell": {"a": 5.444}, "sites": [["Si", "8a", 0.125, 0.125, 0.125]], "relaxed_in": "r²SCAN", "starting_structure": "a measured one from the Crystallography Open Database"}, "values": {"refractive_index_at_long_wavelengths": 3.26, "electronic_permittivity": 10.7, "refractive_index_at_589_nm": 3.62, "abbe_number": null, "onset_of_direct_absorption_at_1_per_μm_eV": 3.31, "onset_above_band_gap_eV": 2.17, "onset_of_direct_absorption_at_10_per_μm_eV": 3.41, "direct_absorption_at_589_nm_per_μm": 0, "efficiency_of_an_ideal_solar_cell_0.5_μm_thick_by_direct_absorption_percent": 0.5}, "measured": ["The measured refractive index is 3.422, for light of 5.5 μm, at 295 K, by refraction through a prism, on optical-grade silicon (Frey et al., arXiv:physics/0606168, 2006).", "An index that is measured with visible or near-infrared light lies above its long-wavelength limit, and the more so the nearer the light is to the gap.", "Measured: electronic permittivity 11.9 (diamond, 298 K).", "Measured: electronic permittivity 12 (rounded value).", "Measured: electronic permittivity 11.83 (at 3542 nm, at 0.35 eV, below the gap).", "Measured: refractive index 3.45 (infrared).", "Measured: refractive index 3.42 (infrared).", "Measured: refractive index 3.45 (diamond, 298 K)."], "ground_state": {"method": "r²SCAN", "program": "dft", "energy_above_hull_meV_per_atom": 0, "magnetic_order": "none"}, "notes_on_the_results": {"notes": ["Every transition is moved up by 0.57 eV, which makes the least direct gap 3.31 eV, as in HSE06. The band gap in HSE06 is 1.14 eV, and without phonons nothing is absorbed between the two.", "The transition across r²SCAN's least direct gap, at Γ, is allowed: its Kane energy 2|p|²/m is 8.8 eV, as a mean over polarisations. Several states lie at each end, and the Kane energy is summed over those at one end.", "Up to 10 eV, the mean ε₂, smoothed, has a peak of 52 at 4.7 eV.", "The index rises by 0.3152 from 656 to 486 nm, for an Abbe number of 8.3, which doesn't count, since the crystal absorbs at or near those wavelengths.", "Sunlight (AM1.5G) offers 42.8 mA/cm² above the band gap of 1.14 eV, of which a film 500 nm thick on a mirror, with no reflection at its front, absorbs 0.8. With only the radiative loss of a perfect absorber with that gap, a film's efficiency would be 0.5%. That counts only direct absorption. With so indirect a gap a real film also absorbs with a phonon's help, as silicon does, and could be far more efficient.", "The remaining notes are on the crystal's structure and ground state.", "At its size, the gap in r²SCAN is typically 20 to 40% too narrow, by our tests, and can be under half the real one."]}, "run_times": {"this_property": ["HSE06 single point with band energies (2 atoms, 7×7×7 k-mesh, bands at 2 k-points): 4 s on 16 vCPUs (Intel Xeon).", "r²SCAN single point with independent-particle optics, 2 runs (2 atoms, 9×9×9 k-mesh): 1 s (1 k-point for the optics, 5 empty bands) and 2 s (9 empty bands) on 4 vCPUs (Intel Xeon).", "Together these used 76 vCPU-seconds."]}}